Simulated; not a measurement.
{"step": "ScBr3* → ScBr2* + Br*", "face": "Al₃Sc(111)", "about": "Part of a network of reactions for the thermal atomic layer deposition of Al3Sc on itself. The slab was cut from the crystal at rev-vdW-DF2's lattice (a = 4.094 Å), and is 7.3 Å thick, with its lowest 50% of atoms held and Al and Sc outermost. In rev-vdW-DF2 it had the lowest surface energy of 9 endings of 5 low-index faces that aren't polar, each in its smallest cell, at chemical potentials midway between those of the film's equilibria with its two neighbouring solids. In rev-vdW-DF2's tests of this slab with Cl, CO and an adatom, a finer k-mesh than the energies' moved an energy of adsorption by up to 0.03 eV (2.3%), a wider cell (where the site was the same) by 0.04 eV (2.8%), and more held layers by 0.11 eV (7.6%), where the percentages are of those energies' mean size.", "method": "Plane-wave PAW DFT in our DFT code. rev-vdW-DF2 made the structures and vibrations, from starts that learned potentials proposed, and r²SCAN+rVV10, optB88-vdW and RPBE are single points on those structures. optB88-vdW is close kin to rev-vdW-DF2, so their agreement shows little, and RPBE has no dispersion, so it binds large fragments too weakly. A star marks what is adsorbed. Each fragment is alone in its cell on a clean face, where a film that grows is crowded and rough. Energies are electronic, with no zero-point energy unless they say so. The slab is Al48Sc16, with its lowest 32 atoms held, in a cell of 1.16 nm² by 22.5 Å, with a dipole correction. Its k-mesh is 2×2 shifted for structures and 3×3 shifted for energies, which are extrapolated from a Gaussian smearing of 0.2 eV. Each energy had a search for lower electronic states. rev-vdW-DF2's also tested for a magnet, and the other methods have spin only where it found one. Wavenumbers are with the slab held still, so by the reduced mass the stretch of a bond to one of its atoms is too low, by up to about half where that atom is much the lighter. Reactants and products are each at their lowest found, and apart, from runs that aren't among those timed here. For a metal complex that any cycle doses, a whole silane, H2, O2, O3 and N2O, that is only among the forms in which it lands from the gas. Free molecules and solids were relaxed in rev-vdW-DF2 too, in cells and meshes of their own, and each method has one cutoff for them and the slab. Atoms count as bonded within 1.22 times the sum of their covalent radii plus 0.1 Å, and hollows of different stacking aren't told apart.", "search": "The learned potential PET-MAD began 18 scans and 40 guesses with the bonds half made, and refined the lowest, which it also tried at 24 other places. Another learned potential climbed from 32 copies of the lowest tops. DFT tried 3 of the lowest paths, and a lower one may exist. Moves between sites and conformers are taken to be faster than the step. One calculator jumped between all these structures, which is the likely cause of any warning on its trajectory's energy.", "known_errors": ["Against 15 barriers of small molecules on Ru, Rh, Ir and NiAl, derived from measurements (three are those of functionals that match molecular beams, one of them RPBE), the mean absolute error was 0.41 eV (46% of the mean size) in rev-vdW-DF2, 0.50 (55%) in r²SCAN+rVV10, 0.35 (39%) in optB88-vdW and 0.16 (18%) in RPBE. On average rev-vdW-DF2 put the 7 from the gas 0.56 eV (77%) too low, the 5 splittings on the surface 0.29 eV (31%) too low and the 3 recombinations 0.28 eV (22%) too high. In rev-vdW-DF2, 29 differences between them of over 0.2 eV (0.87 on average) were 58% off, and 86% had the right sign. So rev-vdW-DF2 missed our pass mark (0.2 eV and 25%, with differences under 50% off and 85% right in sign). RPBE met it. Trends between faces are barely tested. No measured case had a halogen, a precursor or a large ligand, or was on Mo or a silicide.", "In all 26 whole reactions that were checked against tabulated enthalpies (of metal halides, carbonyls and RuO₄), all four methods put the way from the gaseous precursor to the film too far uphill, by a mean 1.6 to 1.9 eV a molecule (47% to 57% of the mean size). Their spread doesn't show this error, and how it's shared among the steps is unknown.", "A random 162 steps were searched again on PET-MAD alone, about three times as hard and from another seed. In rev-vdW-DF2 its top was over 0.1 eV lower (about 14% of a typical barrier) in 24, and that much higher in 11. Only 10 of the lower ones were converged saddles that lead to the products, and those were at most 0.5 eV lower.", "As a test of the program alone, VASP made r²SCAN+rVV10 single points on the same structures for 1099 steps of smaller fragments without spin. Its barriers differed from our DFT code's by a mean 0.004 eV (0.6% of their mean size), and by at most 0.03."], "outcome": "The top is a saddle that was converged on DFT's forces, with a negative curvature along its mode. DFT relaxations from its two sides gave the structures before and after it. Those could stop at 0.05 eV/Å, so either may be a shelf and no true minimum.", "top_above_the_reactants_eV": {"r²SCAN+rVV10": 0.87, "optB88-vdW": 0.81, "RPBE": 0.76}, "top_above_the_free_molecule_eV": {"r²SCAN+rVV10": -2.49, "optB88-vdW": -2.48, "RPBE": -1.22, "signs": "agree"}, "reaction_energy_eV": {"rev-vdW-DF2": 0.66, "r²SCAN+rVV10": 0.68, "optB88-vdW": 0.7, "RPBE": 0.65, "range": "0.05 eV, 7% of their mean size (0.04 eV without RPBE)", "signs": "agree"}, "rates": {"about": "By transition-state theory, at kT/h over the highest in free energy of the top and the two sides, with no tunnelling, diffusion or count of equivalent paths. Where two fragments meet, a constant is per site, and is to be multiplied by both coverages. The adsorbate's atoms vibrate harmonically on a rigid slab, with imaginary modes and those under 50 cm⁻¹ raised to that, which understates the entropy of what is loosely bound.", "°C": [200, 300, 400], "forward": {"rev-vdW-DF2_zero_point_change_to_the_top_eV": -0.01, "rev-vdW-DF2_prefactor_over_the_top_at_300_°C_per_s": "3.1e+12", "log10_rate_constant_per_s": {"rev-vdW-DF2": [4.1, 5.6, 6.6], "r²SCAN+rVV10": [3.3, 4.9, 6.0], "optB88-vdW": [3.9, 5.5, 6.5], "RPBE": [4.5, 5.9, 6.9], "range": [1.2, 1.0, 0.9], "range_without_RPBE": [0.8, 0.7, 0.6]}}, "backward": {"rev-vdW-DF2_zero_point_change_to_the_top_eV": 0.0, "rev-vdW-DF2_prefactor_over_the_top_at_300_°C_per_s": "1.9e+12", "log10_rate_constant_per_s": {"rev-vdW-DF2": [10.9, 11.1, 11.3], "r²SCAN+rVV10": [10.3, 10.6, 10.9], "optB88-vdW": [11.2, 11.4, 11.5], "RPBE": [11.2, 11.4, 11.5], "range": [0.9, 0.8, 0.6], "range_without_RPBE": [0.9, 0.8, 0.6]}}, "from_the_gas": {"about": "Of an ideal gas that is trapped at every collision, and then either leaves or takes this step, on 15 sites a nm².", "collisions_per_site_and_s_at_10_Pa": [4800.0, 4300.0, 4000.0], "log10_chance_per_collision": {"rev-vdW-DF2": [0.0, 0.0, 0.0], "r²SCAN+rVV10": [0.0, 0.0, 0.0], "optB88-vdW": [0.0, 0.0, 0.0], "RPBE": [0.0, 0.0, 0.0], "range": [0.0, 0.0, 0.0], "range_without_RPBE": [0.0, 0.0, 0.0]}}}, "in_rev-vdW-DF2": {"apart": {"ScBr3*": "Sc to 3 Al; Br to 1 Sc (×3)", "ScBr2*": "Sc to 3 Al and 2 Sc; Br to 1 Sc (×2)", "Br*": "Br to 2 Al and 1 Sc"}, "along_the_path": {"before": {"eV_against_the_top_on_the_structures_mesh": -0.78, "parting_Sc1–Br4_Å": 2.64, "bonded": "Sc to 3 Al; Br to 1 Sc (×3)"}, "top": {"eV_against_the_top_on_the_structures_mesh": 0.0, "parting_Sc1–Br4_Å": 4.55, "bonded": "Sc to 3 Al and 2 Sc; Br to 1 Sc (×3)"}, "after": {"eV_against_the_top_on_the_structures_mesh": -0.06, "parting_Sc1–Br4_Å": 5.35, "bonded": "Sc to 3 Al and 2 Sc; Br to 1 Sc (×2); Br to 2 Al and 1 Sc"}}, "at_the_top": {"bonds_to_the_slab_Å": {"Sc1–Al(s)": [2.73, 2.91, 2.91], "Sc1–Sc(s)": [3.7, 3.7], "Br2–Sc(s)": [2.82], "Br3–Sc(s)": [2.82], "Br4–Sc(s)": [2.55]}, "own_bonds_Å": {"Sc1–Br2": 2.59, "Sc1–Br3": 2.59}, "bader_charge_e": -0.6, "bader_charges_e": {"Sc1": 1.43, "Br2": -0.69, "Br3": -0.69, "Br4": -0.65}, "work_function_eV": {"clean": 4.43, "with_it": 4.62}, "d_band_centre_of_the_bonded_atoms_when_clean_eV": 1.95, "largest_move_of_a_slab_atom_Å": 0.29, "wavenumbers_cm-1": "34i 19 33 36 55 81 90 94 153 176 241 257"}}, "run_times": ["a search for a fragment's poses with the learned potential PET-MAD (68 atoms): 714 s on 16 vCPUs (AMD EPYC).", "a search for a step's saddles with the learned potential PET-MAD (68 atoms): 444 s on 16 vCPUs (AMD EPYC).", "rev-vdW-DF2 search for a saddle and its ends in our DFT code, with the learned potential PET-MAD choosing the steps (68 atoms): 264 s on 16 vCPUs (AMD EPYC).", "rev-vdW-DF2 relaxation of a slab in our DFT code (64 atoms): 17 s on 16 vCPUs (AMD EPYC).", "rev-vdW-DF2 single point on a slab in our DFT code, with a search for lower electronic states, 3 runs (64 to 68 atoms): 12 to 261 s each on 16 vCPUs (AMD EPYC).", "r²SCAN+rVV10 single point on a slab in our DFT code, with a search for lower electronic states, 2 runs (64 to 68 atoms): 69 to 78 s each on 16 vCPUs (AMD EPYC).", "optB88-vdW single point on a slab in our DFT code, with a search for lower electronic states, 2 runs (64 to 68 atoms): 29 s each on 16 vCPUs (AMD EPYC).", "RPBE single point on a slab in our DFT code, with a search for lower electronic states, 2 runs (64 to 68 atoms): 24 to 25 s each on 16 vCPUs (AMD EPYC).", "searches for saddles and their ends with a learned potential, and not DFT (68 atoms): 16 s on one shared H100.", "rev-vdW-DF2 force constants of an adsorbate by finite differences in our DFT code (68 atoms): 169 s on 16 vCPUs (AMD EPYC)."]}